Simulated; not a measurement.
{"formula": "Cs2Rh2NpS6", "space_group": "C2/m", "property": "electric field gradients and quadrupole couplings", "method": {"name": "r²SCAN+rVV10", "program": "dft", "known_error": "In our tests on 74 crystals, none a known magnet or with a U, 83 quadrupole couplings lay typically 10% from the measured ones, but small ones can be far off, and in four salts with nearly degenerate d orbitals Fe's Mössbauer splittings were mostly 1.6 to 3 times too large."}, "notes": ["The gradients are for atoms at rest. Vzz is the tensor's principal value of largest size. A coupling is the size of eQVzz/h, for the isotope's tabulated quadrupole moment Q (Stone, IAEA, INDC(NDS)-0833, 2021). A site's number counts its element's sites in the structure's order.", "Spin–orbit coupling is left out, which can move the gradients at and beside Np. In our tests it moved some heavy elements' by next to nothing, and Bi's in Bi₂Se₃ by over half.", "The gradients are those of the magnetic state, whose order, uneven filling of the orbitals or slight distortion can give a site a gradient or an asymmetry that the structure's symmetry forbids. Where it makes a site's atoms differ, the largest is given. An NQR line leaves out the hyperfine field of that order, which would split it.", "The remaining notes are on the crystal's structure and ground state.", "A partly filled 5f shell has several states in r²SCAN, and a calculation can end in one that is up to 0.1 eV per atom above the lowest, with another gap and another ranking of the magnetic orders.", "The ground state's moments on neptunium are the spins alone, without the orbital moments that spin–orbit coupling brings. The real moments on neptunium, and their order, may be quite different, or they may vanish.", "r²SCAN puts the filled 5f levels of neptunium too high and the empty ones too low, so the real gap may be much wider than r²SCAN's.", "With spin–orbit coupling a gap in r²SCAN+rVV10 is usually too narrow, so it needn't be nearer the real one than the gap without.", "r²SCAN+rVV10 can choose the wrong magnetic order, or give one to a crystal that really has none."], "caution": "Some of these results are doubtful; see the notes after them.", "structure": {"cell": {"a": 6.175, "b": 10.866, "c": 8.413, "beta": 102.5}, "sites": [["Cs", "4g", 0, 0.1626, 0], ["Rh", "4h", 0, 0.3341, 0.5], ["Np", "2c", 0, 0, 0.5], ["S", "4i", 0.3209, 0, 0.3278], ["S", "8j", 0.2325, 0.1831, 0.6679]], "relaxed_in": "r²SCAN+rVV10", "starting_structure": "a calculated one from the Alexandria database"}, "values": {"sites": {"Cs": {"Vzz_1e21_V_per_m2": -18.5, "asymmetry": 0.09, "isotope": "133Cs", "quadrupole_coupling_size_MHz": 1.53, "highest_NQR_line_MHz": 0.328}, "Rh": {"Vzz_1e21_V_per_m2": -1.13, "asymmetry": 0.96}, "Np": {"Vzz_1e21_V_per_m2": null}, "S1": {"Vzz_1e21_V_per_m2": -10.4, "asymmetry": 0.36, "Vzz_axis": "towards a neighbouring Np", "isotope": "33S", "quadrupole_coupling_size_MHz": 17.5, "highest_NQR_line_MHz": 8.92}, "S2": {"Vzz_1e21_V_per_m2": -11.1, "asymmetry": 0.35, "Vzz_axis": "towards a neighbouring Np", "isotope": "33S", "quadrupole_coupling_size_MHz": 18.6, "highest_NQR_line_MHz": 9.48}}}, "ground_state": {"method": "r²SCAN+rVV10", "program": "dft", "energy_above_hull_meV_per_atom": 11, "magnetic_order": "antiferromagnetic"}, "notes_on_the_results": {"notes": ["In 10²¹ V/m², Vzz comes out as −3.93 (asymmetry 0.89) at Np. That isn't given as a value, since the f shell may be partly filled, and this calculation can't be relied on for which of its orbitals are filled.", "By Löwdin's projections, S1's p orbital along the axis of Vzz holds 1.64 electrons, and the two across it 1.43 each on average; S2's p orbital along the axis of Vzz holds 1.61 electrons, and the two across it 1.43 each on average. These counts move charge from anions to cations, so they compare only between sites with like neighbours, and to about 0.03 electron. In our tests such counts followed large changes of a gradient, but not always those of about 10%.", "Where the asymmetry is near 1, Vzz's sign and axis say little."]}, "run_times": {"this_property": ["r²SCAN+rVV10 single point with electric field gradients (22 atoms, 72 k-points, spin-polarised): 2.2 min on 16 vCPUs (Intel Xeon).", "r²SCAN+rVV10 single point (22 atoms, 72 k-points, spin-polarised): 57 s on 16 vCPUs (AMD EPYC).", "Together these used 50 vCPU-minutes."]}}